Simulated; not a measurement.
{"formula": "HfRuPtZn", "space_group": "F-43m", "property": "relaxed structure and formation energy", "method": {"name": "r²SCAN", "program": "dft", "known_error": "On alloys and other crystals with few anions or none in our tests, it missed measured formation enthalpies by 0.05 eV per atom and volumes by 1.5% on average. Its competing phases and elements may have used one too. Put on one zero, their energies agreed within 0.13 meV per atom in nine of ten, but about one magnetic run in fifty ended in another state."}, "notes": ["A learned potential took the relaxation's first steps, and DFT finished it. No distortion of lower symmetry was looked for, except any that an order of spins or orbitals brings, so the crystal may be unstable against one.", "The values with spin–orbit coupling rest on a further run, with no atom moved. All the others leave it out.", "The hull is built from a list of measured and predicted phases of these elements, in the same method. Most of those were relaxed by a learned potential and then loosely by DFT, which in a few left the potential's cell as it was.", "In our tests the cohesive energies of 22 transition metals missed by 0.4 eV per atom on average, and a compound carries its elements' errors in proportion.", "The states at the Fermi level are averaged over about 0.1 eV.", "Our list of phases has no other structure of this formula, so none was compared."], "structure": {"cell": {"a": 6.282}, "sites": [["Hf", "4a", 0, 0, 0], ["Ru", "4c", 0.25, 0.25, 0.25], ["Pt", "4d", 0.75, 0.75, 0.75], ["Zn", "4b", 0.5, 0.5, 0.5]], "relaxed_in": "r²SCAN", "before_relaxation": {"source": "a calculated one from the Open Quantum Materials Database", "space_group": "F-43m", "cell": {"a": 6.323}, "sites": [["Hf", "4a", 0, 0, 0], ["Ru", "4c", 0.25, 0.25, 0.25], ["Pt", "4d", 0.75, 0.75, 0.75], ["Zn", "4b", 0.5, 0.5, 0.5]]}}, "values": {"formation_energy_eV_per_atom": -0.756, "energy_above_hull_meV_per_atom": 0, "cohesive_energy_eV_per_atom": 5.71, "band_gap_eV": 0.0, "states_at_fermi_level_per_eV_per_atom": 0.08, "unenhanced_sommerfeld_coefficient_mJ_per_K2_per_mol_of_atoms": 0.19, "density_g_per_cm3": 14.47, "volume_Å3_per_atom": 15.5, "magnetic_order": "none", "formation_energy_with_spin_orbit_eV_per_atom": -0.753, "band_gap_with_spin_orbit_eV": 0.0, "states_at_fermi_level_with_spin_orbit_per_eV_per_atom": 0.08, "dimensions_of_bonding": 3, "is_polar": false, "nearest_neighbours_Å": {"Hf–Pt": 2.72, "Hf–Ru": 2.72, "Ru–Zn": 2.72}, "neighbours": {"Hf": "4 Ru at 2.72 Å, 4 Pt at 2.72 Å and 6 Zn at 3.14 Å", "Ru": "4 Hf at 2.72 Å, 4 Zn at 2.72 Å and 6 Pt at 3.14 Å", "Pt": "4 Hf at 2.72 Å, 4 Zn at 2.72 Å and 6 Ru at 3.14 Å", "Zn": "4 Ru at 2.72 Å, 4 Pt at 2.72 Å and 6 Hf at 3.14 Å"}, "lowest_mixture_of_other_formulas": [{"formula": "PtZn", "space_group": "P4/mmm", "share_of_atoms": 0.5, "formation_energy_eV_per_atom": -0.632, "structure_is_from": "the Materials Project"}, {"formula": "HfRu", "space_group": "Pm-3m", "share_of_atoms": 0.5, "formation_energy_eV_per_atom": -0.864, "structure_is_from": "the Materials Project"}], "energy_above_that_mixture_meV_per_atom": -8}, "notes_on_the_results": {"notes": ["The formation energy is relative to hcp Hf, hcp Ru, fcc Pt and hcp Zn.", "No lower state came from starting with parallel spins.", "Its electrons could fill whole bands, but these overlap the next by at least 0.91 eV."]}, "run_times": {"relaxation_and_ground_state": ["The learned potential PET-MAD, first guess at the structure, which DFT may not use (4 atoms): 12 s on 4 vCPUs (AMD EPYC).", "r²SCAN single point, 4 runs (4 atoms): from 7 s (8×8×8 k-mesh, light settings) to 8 s (8×8×8 k-mesh, spin-polarised, light settings) on 4 vCPUs (AMD EPYC), summing to 31 s.", "r²SCAN relaxation, 2 runs (4 atoms, 4 steps): 13 s (9×9×9 k-mesh) and 20 s (15×15×15 k-mesh) on 4 vCPUs (AMD EPYC).", "r²SCAN single point with band energies (4 atoms, 9×9×9 k-mesh, bands at 132 k-points): 11 s on 4 vCPUs (AMD EPYC).", "r²SCAN single point with density of states (4 atoms, 13×13×13 k-mesh): 13 s on 4 vCPUs (AMD EPYC).", "r²SCAN+SOC single point with density of states (4 atoms, 13×13×13 k-mesh): 11 s on 16 vCPUs (AMD EPYC).", "Together these used 9.6 vCPU-minutes."]}}